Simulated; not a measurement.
{"formula": "CsDyMnBr6", "space_group": "P312", "property": "refractive index and optical absorption", "method": {"name": "r²SCAN+U+rVV10 by independent particles, moved to HSE06's gap, without excitons, local fields, phonons or spin–orbit coupling", "program": "our DFT code", "known_error": "We have no test on magnets or with 4f electrons held in the core, and in our tests on 54 other crystals with direct gaps over 1.2 eV, it missed the refractive index measured below the gap by 3% on average."}, "notes": ["In a magnet one shift for all transitions is crude, and those within an ion's own shell, which colour many such crystals, are missing. The 4f electrons of Dy are held in the core, so every transition from or to them is missing, and the real crystal can absorb light below these onsets.", "The onsets share the error of HSE06's gap. We have no test on such salts of divalent manganese, and in our tests on ten ionic halides without moments, to which it gave 4 to 6 eV, HSE06 was 1.1 to 2.6 eV narrower than the measured band gap.", "The remaining notes are on the crystal's structure and ground state.", "Dy is calculated as trivalent, with its 4f electrons held in the core, so their moment and levels are left out. Its PAW file is pslibrary's, regenerated with an added f projector that was set by agreement with VASP.", "In our tests on five chlorides and bromides, the gap in r²SCAN with a U was up to 1.5 eV too narrow.", "r²SCAN+U+rVV10 can choose the wrong magnetic order, or give one to a crystal that really has none."], "caution": "The crystal's structure or ground state is in some doubt; see the notes after the results.", "values": {"refractive_index_at_long_wavelengths": 1.74, "electronic_permittivity": 3.03, "refractive_index_at_589_nm": 1.78, "refractive_index_at_589_nm_by_polarisation": {"across c": 1.78, "along c": 1.77}, "birefringence_at_long_wavelengths": 0.01, "birefringence_at_589_nm": 0.013, "abbe_number": 31, "onset_of_direct_absorption_at_1_per_μm_eV": 5.03, "onset_above_band_gap_eV": 0.17, "onset_of_direct_absorption_at_10_per_μm_eV": 5.67, "direct_absorption_at_589_nm_per_μm": 0, "efficiency_of_an_ideal_solar_cell_0.5_μm_thick_by_direct_absorption_percent": 0.0}, "structure": {"cell": {"a": 7.052, "c": 8.054}, "sites": [["Cs", "1a", 0, 0, 0], ["Dy", "1d", "1/3", "2/3", 0.5], ["Mn", "1f", "2/3", "1/3", 0.5], ["Br", "6l", 0.3729, 0.0096, 0.303]], "relaxed_in": "r²SCAN+U+rVV10 (U = 1.7 eV on Mn)", "starting_structure": "a calculated one from the Alexandria database"}, "ground_state": {"method": "r²SCAN+U+rVV10", "program": "our DFT code", "energy_above_hull_meV_per_atom": 45, "magnetic_order_without_4f_moments": "ferromagnetic", "kind_of_order_is_decided_in_this_method": false}, "notes_on_the_results": {"notes": ["Every transition is moved up by 0.73 eV, which makes the least direct gap 4.87 eV, as in HSE06. That is also its band gap, to within 0.02 eV.", "The transition across r²SCAN+U+rVV10's least direct gap, at Γ, is weak: its Kane energy 2|p|²/m is 0.38 eV, as a mean over polarisations (0.57 across c and 0.00 along c). That is summed over the 2 transitions within about 0.03 eV of the lowest. The first transition at that point whose mean Kane energy is 1 eV or more lies 0.66 eV higher.", "Some polarisation reaches 1 per μm at 4.99 eV, and at 5.49 eV all of them do, a spread of 0.50 eV. By axis, it is first reached at 4.99 eV across c and 5.44 eV along c. In between, the strongest absorption falls back to 0.16 per μm, at 5.40 eV.", "Up to 12 eV, the mean ε₂, smoothed by 0.1 eV, has peaks of 3.9 at 6.3 eV and 4.4 at 8.4 eV.", "The remaining notes are on the crystal's structure and ground state.", "The magnetic order is undecided, since the lowest states are too close to rank with confidence. The spins lie 7.1 Å or more apart and hardly couple, so they would be paramagnetic at all but the lowest temperatures.", "The gap depends on the order: in r²SCAN+U+rVV10 and on the same k-points, another state, with opposed spins and no net moment, has a gap that is 0.14 eV wider."]}, "run_times": {"this_property": ["Our DFT code, HSE06 single point with band energies (9 atoms, 3×3×3 k-mesh, bands at 7 k-points, spin-polarised): 3.5 min on 16 vCPUs (Intel Xeon).", "Our DFT code, r²SCAN+U+rVV10 single point with independent-particle optics (9 atoms, 192 k-points, 110 bands, k·p interpolation between the k-points, spin-polarised): 1.9 min on 16 vCPUs (Intel Xeon).", "Our DFT code, r²SCAN+U+rVV10 single point with independent-particle optics (9 atoms, 192 k-points, 1 k-point for the optics, 38 empty bands, spin-polarised): 63 s on 16 vCPUs (Intel Xeon).", "Together these used 1.7 vCPU-hours."]}}